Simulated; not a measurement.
{"formula": "La3Pd7Sb4", "space_group": "C2/m", "property": "relaxed structure and formation energy", "method": {"name": "r²SCAN", "program": "dft", "known_error": "On compounds other than oxides and halides in our tests, it missed measured formation enthalpies by 0.06 eV per atom and volumes by 1.6% on average. Its competing phases and elements may have used any of our builds. Put on one zero, their energies agreed within 0.13 meV per atom in nine of ten, but about one magnetic run in fifty ended in another state."}, "notes": ["A learned potential took the relaxation's first steps, and DFT finished it. No distortion of lower symmetry was looked for, except any that an order of spins or orbitals brings, so the crystal may be unstable against one.", "The values with spin–orbit coupling rest on a further run, with no atom moved. All the others leave it out.", "The hull is built from a list of measured and predicted phases of these elements, in the same method. Most of those were relaxed by a learned potential and then loosely by DFT, which in a few left the potential's cell as it was.", "In our tests the cohesive energies of 22 transition metals missed by 0.4 eV per atom on average, and a compound carries its elements' errors in proportion.", "The states at the Fermi level are averaged over about 0.1 eV.", "A label such as La1 counts that element's sites, in the structure's order.", "The formation energy is relative to double hcp La, fcc Pd (ferromagnetic in r²SCAN, unlike the real metal; the moments lower that metal by about 10 meV per Pd atom) and rhombohedral Sb.", "Our list of phases has no other structure of this formula, so none was compared."], "structure": {"cell": {"a": 16.517, "b": 4.494, "c": 10.076, "beta": 126.52}, "sites": [["La", "2a", 0, 0, 0], ["La", "4i", 0.3259, 0, 0.315], ["Pd", "2c", 0, 0, 0.5], ["Pd", "4i", 0.1323, 0, 0.8642], ["Pd", "4i", 0.3124, 0, 0.6725], ["Pd", "4i", 0.4995, 0, 0.2847], ["Sb", "4i", 0.1165, 0, 0.393], ["Sb", "4i", 0.3315, 0, 0.958]], "relaxed_in": "r²SCAN", "before_relaxation": {"source": "a calculated one from the Alexandria database", "space_group": "C2/m", "cell": {"a": 16.623, "b": 4.508, "c": 10.102, "beta": 126.55}, "sites": [["La", "2a", 0, 0, 0], ["La", "4i", 0.3254, 0, 0.315], ["Pd", "2c", 0, 0, 0.5], ["Pd", "4i", 0.1334, 0, 0.8653], ["Pd", "4i", 0.3131, 0, 0.6733], ["Pd", "4i", 0.4995, 0, 0.2858], ["Sb", "4i", 0.1174, 0, 0.3939], ["Sb", "4i", 0.3313, 0, 0.9579]]}}, "values": {"formation_energy_eV_per_atom": -0.957, "energy_above_hull_meV_per_atom": 13, "cohesive_energy_eV_per_atom": 4.58, "band_gap_eV": 0.0, "states_at_fermi_level_per_eV_per_atom": 0.48, "unenhanced_sommerfeld_coefficient_mJ_per_K2_per_mol_of_atoms": 1.12, "density_g_per_cm3": 9.11, "volume_Å3_per_atom": 21.47, "magnetic_order": "none", "formation_energy_with_spin_orbit_eV_per_atom": -0.953, "band_gap_with_spin_orbit_eV": 0.0, "states_at_fermi_level_with_spin_orbit_per_eV_per_atom": 0.48, "dimensions_of_bonding": 3, "is_polar": false, "nearest_neighbours_Å": {"Pd–Sb": 2.7, "La–Pd": 3.06}, "neighbours": {"La1": "10 Pd (2 at 3.19, 4 at 3.65 and 4 at 3.66 Å) and 6 Sb (2 at 3.21 and 4 at 3.40 Å)", "La2": "10 Pd (8 at 3.06 to 3.28 and 2 at 3.68 to 3.74 Å) and 5 Sb (2 at 3.30, 2 at 3.36 and 1 at 3.65 Å) [1 more Sb at 3.98 Å]", "Pd1": "2 Sb at 2.71 Å, 6 Pd (2 at 2.95 and 4 at 3.12 Å) and 4 La at 3.23 Å", "Pd2": "3 Sb (2 at 2.71 and 1 at 2.83 Å), 3 Pd (2 at 2.86 and 1 at 2.95 Å) and 4 La (1 at 3.19, 2 at 3.20 and 1 at 3.68 Å) [1 more Sb at 3.30 Å]", "Pd3": "4 Sb (1 at 2.70, 1 at 2.75 and 2 at 2.79 Å), 1 Pd at 2.87 Å and 5 La (2 at 3.26, 2 at 3.66 and 1 at 3.74 Å) [2 more Pd at 3.58 Å]", "Pd4": "3 Sb (2 at 2.73 and 1 at 2.77 Å), 5 Pd (2 at 2.86, 1 at 2.87 and 2 at 3.12 Å) and 4 La (1 at 3.06, 1 at 3.28 and 2 at 3.65 Å)", "Sb1": "6 Pd at 2.71 to 2.79 Å and 3 La (1 at 3.21 and 2 at 3.36 Å) [1 more Pd at 3.30 Å]", "Sb2": "5 Pd at 2.70 to 2.83 Å and 5 La (2 at 3.30, 2 at 3.40 and 1 at 3.65 Å)"}, "shortest_distances_of_other_pairs_Å": {"Sb–Sb": 3.97}, "lowest_mixture_of_other_formulas": [{"formula": "La2Pd9Sb3", "space_group": "Cmcm", "share_of_atoms": 0.4, "formation_energy_eV_per_atom": -0.771, "structure_is_by_analogy": true}, {"formula": "LaPdSb", "space_group": "P6_3/mmc", "share_of_atoms": 0.343, "formation_energy_eV_per_atom": -1.268, "structure_is_from": "the Materials Project"}, {"formula": "LaPd3Sb2", "space_group": "C2/m", "share_of_atoms": 0.257, "formation_energy_eV_per_atom": -0.881, "structure_is_from": "Alexandria"}], "energy_above_that_mixture_meV_per_atom": 13}, "notes_on_the_results": {"notes": ["No lower state came from starting with parallel spins."]}, "run_times": {"relaxation_and_ground_state": ["The learned potential PET-MAD, first guess at the structure, which DFT may not use (14 atoms): 15 s on 4 vCPUs (AMD EPYC).", "r²SCAN single point, 2 runs (14 atoms): 29 s (135 k-points, light settings) and 49 s (40 k-points, spin-polarised) on 4 vCPUs (Intel Xeon).", "r²SCAN single point, 3 runs (14 atoms): from 14 s (135 k-points, spin-polarised, light settings) to 22 s (288 k-points) on 16 vCPUs (Intel Xeon), summing to 54 s.", "r²SCAN relaxation (14 atoms, 135 k-points, 6 steps): 29 s on 16 vCPUs (Intel Xeon).", "r²SCAN single point with band energies (14 atoms, 160 k-points, bands at 218 k-points): 49 s on 16 vCPUs (Intel Xeon).", "r²SCAN single point with density of states (14 atoms, 81 k-points, 648-point k-mesh for the density of states): 12 s on 16 vCPUs (AMD EPYC).", "r²SCAN+SOC single point with density of states (14 atoms, 81 k-points, 648-point k-mesh for the density of states): 82 s on 16 vCPUs (Intel Xeon).", "Together these used 66 vCPU-minutes."]}}